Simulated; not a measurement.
{"formula": "SrGeIrO6", "space_group": "P-31c", "property": "phonon spectrum", "method": {"name": "harmonic phonons by finite displacements in r²SCAN", "program": "The DFT code for the forces and phonopy 4.13 for the interpolation, with our own scripts for the force constants and sums", "known_error": "In our tests of r²SCAN on magnetic insulators, mostly with a U, the highest optical frequency at Γ, without any longitudinal shift, was typically 1% from the measured one and at worst 35% (17 crystals), and the entropy, which lacks the spins' part, up to 22% too low (4)."}, "notes": ["The force constants are from frozen waves at 6 distinct wavevectors, on a superlattice that is at least 10 Å across.", "Its magnetic state has less symmetry than its space group, as has any distortion that comes with it, which can split modes, and where it makes two kinds of one named point, the softer is listed.", "The LO–TO splitting is from Born charges and ε∞ found by perturbation theory with PBEsol+U, on the crystal as relaxed in PBEsol+U, with a U of 2.5 eV on Ir, so the longitudinal modes and the highest frequency are less sure than the rest.", "The sums over the modes are given whether or not the crystal survives to each temperature, and leave out anharmonicity, thermal expansion and the spins' part.", "An instability between the calculated wavevectors could be missed, as could a weak one to a uniform strain.", "The Debye temperature is that of a Debye spectrum with the same mean frequency, and can lie far from the usual one, which rests on the sound waves.", "The dispersion's lines are in the reciprocal axes of the conventional cell, and run from Γ up to the wave that doubles the primitive cell. A point with * is interpolated, which is least sure for the lowest branches, and can make a real mode imaginary. At ζ = 0 the longitudinal modes have their shift for that direction. The moments make some equivalent directions unlike. Each line is only one of those, and its indices don't say which.", "The values leave out spin–orbit coupling.", "The remaining notes are on the crystal's structure and ground state.", "The magnetic orders were compared without spin–orbit coupling, which is strong on Ir, and can change which is lowest.", "r²SCAN can choose the wrong magnetic order, or give one to a crystal that really has none."], "caution": "The crystal's structure or ground state is in some doubt; see the notes after the results.", "structure": {"cell": {"a": 5.082, "c": 10.805}, "sites": [["Sr", "2b", 0, 0, 0], ["Ge", "2c", "1/3", "2/3", 0.25], ["Ir", "2d", "2/3", "1/3", 0.25], ["O", "12i", 0.0042, 0.3779, 0.1524]], "relaxed_in": "r²SCAN", "starting_structure": "a calculated one from the Alexandria database"}, "values": {"has_imaginary_modes": false, "highest_frequency_cm-1": 732, "optical_frequencies_at_gamma_cm-1": [60, 60, 90, 109, 109, 123, 123, 146, 147, 152, 191, 215, 221, 228, 234, 267, 272, 290, 292, 293, 294, 308, 317, 319, 321, 322, 327, 456, 457, 460, 462, 499, 504, 504, 509, 512, 521, 587, 592, 595, 601, 633, 634, 649, 660, 662, 669, 671, 713, 729, 732], "frequencies_at_zone_boundary_cm-1": {"A": [39, 39, 39, 39, 63, 63, 117, 117, 117, 117, 148, 148, 193, 193, 222, 222, 228, 228, 270, 270, 292, 292, 293, 293, 314, 314, 319, 319, 324, 324, 458, 458, 459, 459, 502, 502, 507, 507, 522, 522, 591, 591, 596, 596, 633, 633, 665, 665, 667, 667, 711, 711, 730, 730], "M": [52, 61, 66, 86, 103, 108, 113, 124, 133, 135, 141, 155, 179, 189, 222, 224, 230, 233, 263, 264, 267, 280, 282, 287, 288, 296, 323, 327, 366, 374, 453, 454, 454, 461, 500, 509, 519, 520, 588, 592, 593, 599, 602, 614, 634, 635, 635, 640, 670, 677, 687, 694, 716, 719], "L": [62, 62, 77, 77, 96, 96, 122, 122, 138, 138, 145, 146, 184, 184, 221, 221, 234, 234, 263, 263, 273, 273, 284, 285, 293, 293, 324, 325, 370, 370, 453, 454, 457, 458, 505, 505, 519, 520, 590, 591, 596, 597, 606, 607, 634, 634, 638, 639, 673, 674, 690, 691, 718, 718]}, "dispersion_cm-1": {"(ζ, 0, 0)": {"ζ = 0": [0, 0, 0, 60, 60, 90, 109, 109, 123, 130, 146, 147, 152, 191, 216, 222, 228, 234, 267, 272, 291, 293, 294, 307, 311, 319, 320, 322, 327, 338, 456, 459, 460, 462, 503, 504, 509, 512, 521, 579, 587, 594, 595, 601, 633, 634, 649, 662, 669, 669, 671, 713, 729, 732], "ζ = 1/4*": [46, 57, 60, 78, 100, 101, 109, 116, 121, 131, 143, 148, 153, 166, 220, 225, 227, 236, 270, 273, 284, 286, 292, 292, 298, 308, 320, 326, 354, 360, 457, 457, 460, 461, 497, 504, 518, 523, 557, 587, 590, 597, 599, 606, 635, 635, 640, 655, 669, 671, 678, 693, 723, 726], "ζ = 1/2": [52, 61, 66, 86, 103, 108, 113, 124, 133, 135, 141, 155, 179, 189, 222, 224, 230, 233, 263, 264, 267, 280, 282, 287, 288, 296, 323, 327, 366, 374, 453, 454, 454, 461, 500, 509, 519, 520, 588, 592, 593, 599, 602, 614, 634, 635, 635, 640, 670, 677, 687, 694, 716, 719]}, "(ζ, ζ, 0)": {"ζ = 0": [0, 0, 0, 60, 60, 90, 109, 109, 123, 130, 146, 147, 152, 191, 216, 223, 228, 234, 267, 272, 291, 293, 294, 307, 311, 318, 319, 322, 327, 340, 456, 458, 460, 462, 501, 504, 509, 512, 521, 580, 589, 594, 595, 601, 633, 634, 649, 661, 669, 670, 671, 713, 729, 732], "ζ = 1/3*": [78, 79, 94, 95, 110, 112, 125, 125, 127, 129, 142, 145, 186, 186, 213, 218, 222, 224, 248, 249, 287, 289, 290, 292, 300, 303, 310, 311, 368, 372, 449, 453, 472, 472, 502, 503, 506, 507, 591, 591, 593, 593, 604, 618, 629, 629, 639, 640, 682, 683, 684, 687, 716, 716], "ζ = 1/2": [52, 61, 66, 86, 103, 108, 113, 124, 133, 135, 141, 155, 179, 189, 222, 224, 230, 233, 263, 264, 267, 280, 282, 287, 288, 296, 323, 327, 366, 374, 453, 454, 454, 461, 500, 509, 519, 520, 588, 592, 593, 599, 602, 614, 634, 635, 635, 640, 670, 677, 687, 694, 716, 719]}, "(0, 0, ζ)": {"ζ = 0": [0, 0, 0, 60, 60, 90, 109, 109, 123, 123, 147, 152, 188, 191, 215, 221, 228, 234, 271, 272, 290, 292, 293, 294, 308, 317, 319, 321, 322, 327, 456, 457, 460, 462, 499, 504, 505, 509, 521, 523, 587, 592, 595, 601, 633, 634, 660, 662, 669, 671, 700, 713, 729, 732], "ζ = 1/4*": [20, 20, 34, 54, 54, 82, 112, 112, 121, 121, 147, 150, 190, 192, 217, 223, 226, 232, 271, 271, 291, 292, 293, 294, 310, 317, 318, 321, 322, 326, 456, 457, 459, 461, 500, 503, 505, 509, 522, 523, 588, 593, 594, 599, 633, 634, 662, 664, 668, 670, 704, 714, 729, 731], "ζ = 1/2": [39, 39, 39, 39, 63, 63, 117, 117, 117, 117, 148, 148, 193, 193, 222, 222, 228, 228, 270, 270, 292, 292, 293, 293, 314, 314, 319, 319, 324, 324, 458, 458, 459, 459, 502, 502, 507, 507, 522, 522, 591, 591, 596, 596, 633, 633, 665, 665, 667, 667, 711, 711, 730, 730]}}, "density_of_states": {"bin_width_cm-1": 40, "percent_of_modes": [0, 6, 9, 8, 3, 7, 5, 12, 3, 3, 0, 7, 7, 1, 8, 7, 6, 6, 2]}, "mean_frequency_cm-1": 376, "mean_frequency_by_element_cm-1": {"Sr": 127, "Ge": 259, "Ir": 201, "O": 466}, "debye_temperature_of_the_mean_frequency_K": 721, "widest_gap_cm-1": 71, "branch_groups": [{"branches": 14, "range_cm-1": [0, 193], "kinetic_energy_percent": {"Sr": 41, "Ir": 29, "O": 15, "Ge": 15}}, {"branches": 16, "range_cm-1": [209, 377], "kinetic_energy_percent": {"O": 71, "Ge": 20}}, {"branches": 4, "range_cm-1": [448, 472], "kinetic_energy_percent": {"O": 97}}, {"branches": 20, "range_cm-1": [494, 732], "kinetic_energy_percent": {"O": 93}}], "zero_point_energy_meV_per_atom": 69.9, "vibrational_free_energy_meV_per_atom": {"50 K": 70, "100 K": 68, "200 K": 59, "298 K": 42, "600 K": -43, "1000 K": -211}, "vibrational_entropy_J_per_K_mol_atoms": {"50 K": 1.6, "100 K": 5.2, "200 K": 12.7, "298 K": 19.3, "600 K": 34.0, "1000 K": 46.1}, "isochoric_heat_capacity_J_per_K_mol_atoms": {"50 K": 3.2, "100 K": 7.6, "200 K": 14.4, "298 K": 18.5, "600 K": 22.9, "1000 K": 24.2}, "isochoric_specific_heat_at_298_K_J_per_g_K": 0.372, "mean_on_site_force_constant_N_per_m": {"Sr": 96, "Ge": 369, "Ir": 772, "O": 235}, "rms_displacement_along_one_axis_at_298_K_Å": {"Sr": 0.087, "Ge": 0.07, "Ir": 0.065, "O": 0.086}, "rms_displacement_along_one_axis_at_0_K_Å": {"Sr": 0.041, "Ge": 0.036, "Ir": 0.027, "O": 0.055}, "rms_displacement_by_axis_at_298_K_Å": {"Sr": {"c": 0.074, "perpendicular to c": 0.093}, "Ge": {"c": 0.081, "perpendicular to c": 0.064}, "Ir": {"c": 0.076, "perpendicular to c": 0.058}, "O": {"c": 0.091, "perpendicular to c": 0.084}}}, "ground_state": {"method": "r²SCAN", "program": "dft", "energy_above_hull_meV_per_atom": 4, "magnetic_order": "antiferromagnetic", "kind_of_order_is_decided_in_this_method": false}, "notes_on_the_results": {"notes": ["The optical frequencies at Γ are without the shift of the longitudinal modes, which takes none above the highest.", "The zone's boundary is listed only where a wave doubles the cell. The softest mode there has 46% of its kinetic energy on Ir, 23% on O, 17% on Ge and 14% on Sr, and moves the atoms mostly perpendicular to c.", "The forces are those of its calculated antiferromagnetic order at 0 K.", "The remaining notes are on the crystal's structure and ground state.", "The magnetic order is undecided, since the states that were compared may fill their orbitals differently.", "Without a U, the gap in r²SCAN of a compound with moments on an open d shell can be several times too narrow."]}, "run_times": {"this_property": ["r²SCAN single point, 134 runs (spin-polarised): from 65 s (36 atoms, 120 k-points) to 4.5 min (72 atoms, 60 k-points) on 16 vCPUs, summing to 6.1 h.", "PBEsol+U single point, 6 runs (36 atoms, 24 k-points, spin-polarised): 30 to 58 s each on 4 vCPUs (AMD EPYC), summing to 4.4 min.", "PBEsol+U single point, 2 runs (36 atoms, spin-polarised): 26 s (90 k-points) and 28 s (96 k-points) on 16 vCPUs (AMD EPYC).", "PBEsol+U search for the lowest filling of the orbitals (36 atoms, 6 k-points, spin-polarised, light settings): 13 s on 4 vCPUs (AMD EPYC).", "PBEsol+U relaxation (36 atoms, 54 k-points, spin-polarised, 6 steps): 35 s on 16 vCPUs (AMD EPYC).", "PBEsol+U single point with band energies, 3 runs (36 atoms, 90 k-points, spin-polarised): from 30 s (bands at 19 k-points) to 82 s (bands at 100 k-points) on 16 vCPUs (AMD EPYC), summing to 2.5 min.", "PBEsol+U DFPT permittivity and Born charges with their ground state (36 atoms, 90 k-points, further k-points of its own for the field's response, spin-polarised): 5.1 min on 16 vCPUs (AMD EPYC).", "phonopy, phonon spectrum and thermal properties from given force constants (18 atoms): 5 s on 4 vCPUs (AMD EPYC).", "phonopy, phonon density of states from given force constants (18 atoms): 3 s on 4 vCPUs (AMD EPYC).", "phonopy, phonon dispersion from given force constants (18 atoms): 2 s on 4 vCPUs (AMD EPYC).", "Together these used 100 vCPU-hours."]}}